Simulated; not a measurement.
{"formula": "Rb4NaMg3F12", "space_group": "Im-3m", "property": "a calculation that gave no result", "of": {"calculation": "magnetocrystalline anisotropy", "settings": {"functional": "r2SCAN", "self-consistent": false}}, "method": {"name": "magnetocrystalline anisotropy, for the crystal as relaxed in r²SCAN", "program": "dft"}, "notes": ["The remaining notes are on the crystal's structure and ground state.", "Without a U, r²SCAN can turn an insulating oxide or halide with moments into a metal.", "r²SCAN can give a metal moments that are too large, or that the real one lacks, and can choose the wrong order."], "caution": "The crystal's structure or ground state is in some doubt; see the notes after the results.", "structure": {"cell": {"a": 8.288}, "sites": [["Rb", "8c", 0.25, 0.25, 0.25], ["Na", "2a", 0, 0, 0], ["Mg", "6b", 0, 0.5, 0.5], ["F", "12d", 0.25, 0, 0.5], ["F", "12e", 0.2686, 0, 0]], "relaxed_in": "r²SCAN", "starting_structure": "a calculated one from the Alexandria database"}, "ground_state": {"method": "r²SCAN", "program": "dft", "energy_above_hull_meV_per_atom": 25, "magnetic_order": "ferromagnetic", "kind_of_order_is_decided_in_this_method": false}, "notes_on_the_results": {"notes": ["No orbital moments are given, since in r²SCAN the moments shrink to 0.09 μB or less, from 0.09 in the ground state. By its cubic symmetry the crystal has no anisotropy of second order.", "The remaining notes are on the crystal's structure and ground state.", "The magnetic order is undecided, since the lowest states are too close to rank with confidence.", "The ground state's Fermi level lies less than 0.1 eV below a gap of about 8.2 eV, with 1 hole between them for every 20 atoms. A functional without exact exchange, or a high symmetry, can spread out a carrier that the real crystal traps."]}, "run_times": {"this_calculation": ["r²SCAN single point with force-theorem magnetic anisotropy (20 atoms, 6×6×6 k-mesh, spin-polarised): 53 s on 16 vCPUs (Intel Xeon)."]}}